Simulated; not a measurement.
{"formula": "K3LaPr2Te6", "space_group": "C2/m", "property": "effective masses", "method": {"name": "r²SCAN+rVV10 without spin–orbit coupling or phonons, as the bare bands' conductivity masses, averaged over each edge's carriers at 300 K", "program": "Our DFT code and BoltzTraP2 26.3.1", "known_error": "We have no test with 4f electrons in the core, and in our tests against HSE06 with spin–orbit coupling, r²SCAN's mean masses were 8% off for the electrons of 12 semiconductors and 13% off for the holes of nine, which were mostly too light."}, "notes": ["A carrier's mass is the harmonic mean over directions.", "The distance to the next band is the least at one k-point, among the states within 0.1 eV of the edge.", "Spin–orbit coupling on its heavy atoms can change the masses markedly.", "Real 4f levels, which are left out, can lie within the gap, and then take the place of a band edge.", "Spin–orbit coupling splits a degenerate valence top, and can make the holes' density-of-states mass lighter.", "Coordinates of k are in the reciprocal axes of the conventional cell.", "The remaining notes are on the crystal's structure and ground state.", "Pr is calculated as trivalent, with its 4f electrons held in the core, so their moment and levels are left out. Its PAW file is pslibrary's, regenerated with an added f projector that was set by agreement with VASP.", "The gap in r²SCAN+rVV10 is typically 20 to 30% too narrow, by our tests.", "With spin–orbit coupling a gap in r²SCAN+rVV10 is usually too narrow, so it needn't be nearer the real one than the gap without.", "The ground state's values with spin–orbit coupling are our DFT code's without it, plus the changes that VASP finds in r²SCAN, since our DFT code can't add it with our PAW files that hold 4f electrons in the core."], "caution": "The crystal's structure or ground state is in some doubt; see the notes after the results.", "values": {"electron_mass_mₑ": 0.51, "electron_masses_by_direction_mₑ": {"along b": 0.46, "along a": 0.46, "normal to the ab plane": 0.69}, "electron_density_of_states_mass_mₑ": 1.3, "effective_density_of_conduction_states_at_300_K_per_cm3": 3.8e+19, "conduction_bottom_at": "zone-boundary point k = (0, 1, 0)", "distance_to_the_next_conduction_band_eV": 0.25, "hole_mass_mₑ": 0.64, "hole_masses_by_direction_mₑ": {"along b": 0.48, "along a": 0.48, "normal to the ab plane": 2.1}, "hole_density_of_states_mass_mₑ": 1.2, "effective_density_of_valence_states_at_300_K_per_cm3": 3.1e+19, "valence_top_at": "Γ", "distance_to_the_next_valence_band_eV": 0.0}, "structure": {"cell": {"a": 8.033, "b": 13.915, "c": 8.533, "beta": 108.29}, "sites": [["K", "2a", 0, 0, 0], ["K", "4g", 0, 0.3338, 0], ["La", "2d", 0, 0.5, 0.5], ["Pr", "4h", 0, 0.1668, 0.5], ["Te", "4i", 0.2378, 0, 0.7202], ["Te", "8j", 0.2412, 0.3322, 0.7204]], "relaxed_in": "r²SCAN+rVV10", "starting_structure": "a calculated one from the Alexandria database"}, "ground_state": {"method": "r²SCAN+rVV10", "program": "our DFT code", "energy_above_hull_meV_per_atom": 0, "magnetic_order_without_4f_moments": "none"}, "notes_on_the_results": {"notes": ["Two bands meet at the valence top, to within 5 meV.", "The remaining notes are on the crystal's structure and ground state.", "The ground state's band edges weren't searched for again with spin–orbit coupling, so its gap with that may be too wide."]}, "run_times": {"this_property": ["Our DFT code, r²SCAN+rVV10 single point with band energies, 6 runs (12 atoms, 3×3×3 k-mesh): from 12 s (bands at 239 k-points) to 38 s (bands at 320 k-points) on 16 vCPUs, summing to 2.8 min.", "BoltzTraP2, band interpolation and Boltzmann transport (12 atoms, 6 bands, 768 irreducible k-points): 24 s on 4 vCPUs (AMD EPYC).", "Together these used 47 vCPU-minutes."]}}